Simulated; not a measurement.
{"formula": "KBS2O8", "space_group": "P4/ncc", "property": "lattice thermal conductivity", "of": {"temperature_K": 300}, "method": {"name": "the phonons' Boltzmann equation with three-phonon, four-phonon and isotope scattering, and wave-like tunnelling between branches, on forces from r²SCAN", "program": "The DFT code, phono3py 4.13 and FourPhonon 1.3, with our own scripts for the force constants", "known_error": "In our test of r²SCAN near 300 K on 44 crystals that are bonded in three dimensions, it lay typically 13% above single crystals' measured values and 50% above polycrystals', and one in ten was off by a factor of 2."}, "notes": ["The crystal is taken as perfectly ordered, and any mixing of its elements on one kind of site, as in a solid solution, would usually lower the conductivity, and greatly if their masses differ widely.", "The conductivity is a mean over directions, for the perfect lattice as it is at 0 K, whether or not that survives to this temperature.", "The force constants were fitted to the forces in 30 randomly displaced supercells, with Born charges found by perturbation theory with r²SCAN.", "The strongest bonds set the cubic forces' share, which says little of a loosely held atom.", "The carriers' medians are weighted by the heat that each mode carries, and that of the free path needn't be the product of the other two. These medians follow whichever modes still carry the heat, so more scattering can raise them.", "The carriers' speed along a direction is only its part that way, and the figures that name no direction are of the mean.", "Branches are counted from the lowest at each wavevector.", "The phonons' mesh has 125 wavevectors, and a listed mode's share of the heat is that of all its equivalent wavevectors together. The modes nearest Γ also stand for the longer waves that the mesh misses, so their shares, and those of the lowest frequencies, depend on the mesh.", "Tunnelling between branches is in the conductivity, and is left out of the shares of the heat and of the medians.", "An element's sites are numbered in the order in which the structure lists them.", "Wavevectors q are in the reciprocal axes of the conventional cell.", "The remaining notes are on the crystal's structure and ground state.", "The gap in r²SCAN is typically 20 to 30% too narrow, by our tests."], "values": {"conductivity_W_per_m_K": 1.9, "conductivity_by_axis_W_per_m_K": {"a": 0.97, "b": 0.97, "c": 3.9}, "isotopically_pure_conductivity_W_per_m_K": 2.0, "conductivity_in_100_nm_grains_W_per_m_K": 1.6, "conductivity_by_axis_within_one_100_nm_grain_W_per_m_K": {"a": 0.83, "b": 0.83, "c": 3.3}, "frequency_below_which_heat_is_carried_in_100_nm_grains_cm-1": {"50%": 69, "90%": 577}, "percent_of_heat_by_the_lowest_three_branches_in_100_nm_grains": 39, "lattice_thermal_diffusivity_mm2_per_s": 0.99, "isochoric_heat_capacity_MJ_per_m3_K": 1.97, "heat_carriers": {"median_free_path_nm": 8.7, "median_speed_km_per_s": 2.7, "median_lifetime_ps": 3.2, "percent_of_heat_capacity_that_carries_half_the_heat": 1.6}, "heat_carriers_along_the_best_direction": {"median_speed_km_per_s": 2.9, "median_lifetime_ps": 2.9, "percent_of_heat_capacity_that_carries_half_the_heat": 1.5}, "heat_carriers_along_the_worst_direction": {"median_speed_km_per_s": 1.8, "median_lifetime_ps": 5.7, "percent_of_heat_capacity_that_carries_half_the_heat": 0.3}, "frequency_below_which_heat_is_carried_cm-1": {"50%": 65, "90%": 556}, "percent_of_heat_by_frequency_cm-1": {"0 to 100": 66, "100 to 200": 14, "200 to 300": 6, "300 to 400": 0, "400 to 500": 1, "500 to 600": 7, "600 to 700": 4, "over 700": 3}, "percent_of_heat_by_branch": {"1": 10, "2": 11, "3": 27, "4": 2, "5": 6, "6": 6, "7 to 144": 38}, "modes_that_carry_the_most_heat": [{"branch": 3, "at": "q = (0, 0, 1/5)", "equivalent_wavevectors": 2, "frequency_cm-1": 53, "speed_km_per_s": 5.7, "lifetime_ps": 23, "percent_of_heat": 10.5}, {"branch": 3, "at": "q = (1/5, 0, 1/5)", "equivalent_wavevectors": 8, "frequency_cm-1": 57, "speed_km_per_s": 5.1, "lifetime_ps": 5.3, "percent_of_heat": 6.0}, {"branch": 3, "at": "q = (1/5, 0, 0)", "equivalent_wavevectors": 4, "frequency_cm-1": 29, "speed_km_per_s": 3.7, "lifetime_ps": 14, "percent_of_heat": 4.1}, {"branch": 1, "at": "q = (1/5, 0, 0)", "equivalent_wavevectors": 4, "frequency_cm-1": 19, "speed_km_per_s": 2.5, "lifetime_ps": 18, "percent_of_heat": 2.5}, {"branch": 5, "at": "q = (2/5, 1/5, 1/5)", "equivalent_wavevectors": 16, "frequency_cm-1": 65, "speed_km_per_s": 3.6, "lifetime_ps": 3.0, "percent_of_heat": 2.5}, {"branch": 2, "at": "q = (1/5, 1/5, 1/5)", "equivalent_wavevectors": 8, "frequency_cm-1": 41, "speed_km_per_s": 2.4, "lifetime_ps": 11, "percent_of_heat": 2.4}, {"branch": 3, "at": "q = (1/5, 1/5, 1/5)", "equivalent_wavevectors": 8, "frequency_cm-1": 61, "speed_km_per_s": 4.1, "lifetime_ps": 3.7, "percent_of_heat": 2.3}, {"branch": 3, "at": "q = (1/5, 1/5, 0)", "equivalent_wavevectors": 4, "frequency_cm-1": 41, "speed_km_per_s": 3.1, "lifetime_ps": 12, "percent_of_heat": 2.2}], "heat_capacity_weighted_anharmonic_linewidth_percent_of_frequency": 2.6, "cubic_forces_at_classical_thermal_displacements_percent_of_harmonic": 12, "four_phonon_percent_of_heat_carrying_phonons_scattering": 15, "tunnelling_percent_of_conductivity": 13}, "structure": {"origin_choice": 2, "cell": {"a": 9.002, "c": 7.438}, "sites": [["K", "4c", 0.25, 0.25, 0.0654], ["B", "4b", 0.75, 0.25, 0], ["S", "8f", 0.0944, 0.9056, 0.25], ["O", "16g", 0.049, 0.1217, 0.8257], ["O", "16g", 0.118, 0.7188, 0.8905]], "relaxed_in": "r²SCAN", "starting_structure": "a calculated one from the Materials Project"}, "ground_state": {"method": "r²SCAN", "program": "dft", "energy_above_hull_meV_per_atom": 0, "magnetic_order": "none"}, "notes_on_the_results": {"notes": ["The conductivity would be 19% higher without four-phonon scattering, and unchanged in the relaxation-time approximation.", "Our own correction for the longest sound waves, which phono3py's mesh samples poorly, gives 13% of the conductivity.", "The grains' walls are taken to scatter every phonon. The conductivity in grains includes 0.25 W/(m K) of tunnelling, which was calculated again with the walls' scattering added to the modes' widths. The values by axis within one grain include tunnelling.", "Tunnelling isn't calculated again for the mean values without four-phonon scattering and with one isotope of each element, but is held at 0.25 W/(m K).", "By the fitted force constants, the lowest optical mode at Γ is 56 cm⁻¹, moving the atoms mostly along c, with 62% of its kinetic energy on O (32% on O2 and 30% on O1) and 32% on S; and the lowest mode of the waves that double the cell, at X, is 43 cm⁻¹, moving the atoms mostly along c, with 56% of its kinetic energy on O (29% on O2 and 27% on O1), 29% on S and 10% on K. A mode can be low because its atoms are heavy, so these shares needn't show which atom is held most loosely.", "A separate calculation of its harmonic spectrum, by frozen waves, found no imaginary mode at its own wavevectors."]}, "run_times": {"this_property": ["Drawing of randomly displaced supercells: 3 s on 4 vCPUs (AMD EPYC).", "r²SCAN single point, 34 runs: from 8 s (144 atoms, 1 k-point) to 55 s (240 atoms, 4 k-points) on 16 vCPUs, summing to 11 min.", "r²SCAN DFPT permittivity and Born charges with their ground state (48 atoms, 3×3×3 k-mesh, further k-points of its own for the field's response): 26 s on 16 vCPUs (AMD EPYC).", "phono3py and FourPhonon, phonon Boltzmann transport with three-phonon scattering and randomly sampled four-phonon processes, after a fit of force constants to given forces (48 atoms, 125 three-phonon q-points): 7.4 min on 16 vCPUs (AMD EPYC).", "Together these used 5.1 vCPU-hours."]}}